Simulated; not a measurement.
{"formula": "Sc2IrO6", "space_group": "P4_2/mnm", "property": "lattice thermal conductivity", "of": {"temperature_K": 600}, "method": {"name": "the phonons' Boltzmann equation with three-phonon, four-phonon and isotope scattering but none by spins, and wave-like tunnelling between branches, on forces from r²SCAN", "program": "The DFT code, phono3py 4.13 and FourPhonon 1.3, with our own scripts for the force constants", "known_error": "In our test of r²SCAN near 300 K on 44 crystals that are bonded in three dimensions, it lay typically 13% above single crystals' measured values and 50% above polycrystals', and one in ten was off by a factor of 2. None of those was a metal or a magnet, or held hydrogen."}, "notes": ["The crystal is taken as perfectly ordered, and any mixing of its elements on one kind of site, as in a solid solution, would usually lower the conductivity, and greatly if their masses differ widely.", "The conductivity is a mean over directions, for the perfect lattice as it is at 0 K, whether or not that survives to this temperature.", "The strongest bonds set the cubic forces' share, which says little of a loosely held atom.", "The carriers' medians are weighted by the heat that each mode carries, and that of the free path needn't be the product of the other two. These medians follow whichever modes still carry the heat, so more scattering can raise them.", "Branches are counted from the lowest at each wavevector.", "The phonons' mesh has 405 wavevectors, and a listed mode's share of the heat is that of all its equivalent wavevectors together. The modes nearest Γ also stand for the longer waves that the mesh misses, so their shares, and those of the lowest frequencies, depend on the mesh.", "Tunnelling between branches is in the conductivity, and is left out of the shares of the heat and of the medians.", "The grains' walls are taken to scatter every phonon. The values by axis within one grain have the bulk crystal's tunnelling.", "An element's sites are numbered in the order in which the structure lists them.", "The heat capacity and the diffusivity too are the vibrations' alone.", "Wavevectors q are in the reciprocal axes of the conventional cell.", "The values leave out spin–orbit coupling.", "The remaining notes are on the crystal's structure and ground state.", "The ground state's band edges weren't searched for again with spin–orbit coupling, so its gap with that may be too wide. The ground state's two gaps alone don't show whether spin–orbit coupling has inverted the bands.", "The magnetic orders were compared without spin–orbit coupling, which is strong on Ir, and can change which is lowest.", "r²SCAN can choose the wrong magnetic order, or give one to a crystal that really has none."], "caution": "Some of these results are doubtful; see the notes after them.", "values": {"conductivity_W_per_m_K": 6.2, "conductivity_by_axis_W_per_m_K": {"a": 6.1, "b": 6.1, "c": 6.5}, "isotopically_pure_conductivity_W_per_m_K": 6.2, "conductivity_in_100_nm_grains_W_per_m_K": 4.5, "conductivity_by_axis_within_one_100_nm_grain_W_per_m_K": {"a": 4.6, "b": 4.6, "c": 4.3}, "frequency_below_which_heat_is_carried_in_100_nm_grains_cm-1": {"50%": 86, "90%": 238}, "percent_of_heat_by_the_lowest_three_branches_in_100_nm_grains": 64, "lattice_thermal_diffusivity_mm2_per_s": 1.9, "isochoric_heat_capacity_MJ_per_m3_K": 3.28, "heat_carriers": {"median_free_path_nm": 27, "median_speed_km_per_s": 3.5, "median_lifetime_ps": 6.6, "percent_of_heat_capacity_that_carries_half_the_heat": 0.81}, "frequency_below_which_heat_is_carried_cm-1": {"50%": 74, "90%": 175}, "percent_of_heat_by_frequency_cm-1": {"0 to 50": 28, "50 to 100": 43, "100 to 150": 17, "150 to 200": 4, "200 to 250": 2, "250 to 300": 2, "300 to 350": 1, "over 350": 4}, "percent_of_heat_by_branch": {"1": 34, "2": 23, "3": 16, "4": 5, "5": 5, "6": 3, "7 to 54": 15}, "modes_that_carry_the_most_heat": [{"branch": 1, "at": "q = (1/9, 0, 0)", "equivalent_wavevectors": 4, "frequency_cm-1": 28, "speed_km_per_s": 3.6, "lifetime_ps": 63, "percent_of_heat": 5.3}, {"branch": 3, "at": "q = (1/9, 0, 1/5)", "equivalent_wavevectors": 8, "frequency_cm-1": 74, "speed_km_per_s": 6.8, "lifetime_ps": 8.2, "percent_of_heat": 4.2}, {"branch": 1, "at": "q = (1/9, 0, 1/5)", "equivalent_wavevectors": 8, "frequency_cm-1": 37, "speed_km_per_s": 3.5, "lifetime_ps": 24, "percent_of_heat": 3.2}, {"branch": 2, "at": "q = (0, 0, 1/5)", "equivalent_wavevectors": 2, "frequency_cm-1": 26, "speed_km_per_s": 3.6, "lifetime_ps": 86, "percent_of_heat": 3.2}, {"branch": 1, "at": "q = (0, 0, 1/5)", "equivalent_wavevectors": 2, "frequency_cm-1": 26, "speed_km_per_s": 3.6, "lifetime_ps": 86, "percent_of_heat": 3.2}, {"branch": 3, "at": "q = (1/9, 0, 0)", "equivalent_wavevectors": 4, "frequency_cm-1": 47, "speed_km_per_s": 5.9, "lifetime_ps": 12, "percent_of_heat": 2.9}, {"branch": 3, "at": "q = (0, 0, 1/5)", "equivalent_wavevectors": 2, "frequency_cm-1": 57, "speed_km_per_s": 7.8, "lifetime_ps": 16, "percent_of_heat": 2.7}, {"branch": 2, "at": "q = (1/9, 0, 1/5)", "equivalent_wavevectors": 8, "frequency_cm-1": 48, "speed_km_per_s": 4.6, "lifetime_ps": 11, "percent_of_heat": 2.6}], "heat_capacity_weighted_anharmonic_linewidth_percent_of_frequency": 3.8, "cubic_forces_at_classical_thermal_displacements_percent_of_harmonic": 21, "four_phonon_percent_of_heat_carrying_phonons_scattering": 10, "tunnelling_percent_of_conductivity": 9}, "structure": {"cell": {"a": 4.741, "c": 9.351}, "sites": [["Sc", "4e", 0, 0, 0.3332], ["Ir", "2a", 0, 0, 0], ["O", "4f", 0.2887, 0.2887, 0], ["O", "8j", 0.3097, 0.3097, 0.3467]], "relaxed_in": "r²SCAN", "starting_structure": "a calculated one from the Alexandria database"}, "ground_state": {"method": "r²SCAN", "program": "dft", "energy_above_hull_meV_per_atom": 47, "magnetic_order": "antiferromagnetic"}, "notes_on_the_results": {"notes": ["The force constants were fitted to the forces in 34 randomly displaced supercells, without the long-range forces of Born charges, which couldn't be calculated.", "The forces are those of the antiferromagnetic state that was calculated, at 0 K. Its spins then have less symmetry than the crystal, so the fit averages the force constants over their domains, and misses the harmonic forces by 2.0%. Heat that the spins carry is left out, and so is their scattering of phonons. That scattering would lower the lattice's part, above all where the spins are disordered. In our test at 300 K, MnF₂, MnO and MnTe, and NiO and Fe₂O₃ with a U, came out at 0.7 to 1.4 times their measured conductivities, but Cr₂O₃ at 3.4 times.", "The conductivity would be 10% higher without four-phonon scattering, and unchanged in the relaxation-time approximation.", "Our own correction for the longest sound waves, which phono3py's mesh samples poorly, gives 13% of the conductivity.", "Tunnelling isn't calculated again for the mean values without four-phonon scattering, with one isotope of each element and in grains, but is held at 0.54 W/(m K).", "By the fitted force constants, the lowest optical mode at Γ is 100 cm⁻¹, moving the atoms mostly perpendicular to c, with 71% of its kinetic energy on Ir, 16% on Sc and 13% on O; and the lowest mode of the waves that double the cell, at Z, is 61 cm⁻¹, moving the atoms mostly perpendicular to c, with 52% of its kinetic energy on Ir, 24% on O (17% on O2) and 24% on Sc.", "A separate calculation of its harmonic spectrum, by frozen waves, found no imaginary mode at its own wavevectors.", "The remaining notes are on the crystal's structure and ground state.", "Without a U, the gap in r²SCAN of a compound with moments on an open d shell can be several times too narrow."]}, "run_times": {"this_property": ["Drawing of randomly displaced supercells: 3 s on 4 vCPUs (Intel Xeon).", "r²SCAN single point, 38 runs (spin-polarised): from 90 s (108 atoms, 18 k-points) to 11 min (180 atoms, 20 k-points) on 16 vCPUs, summing to 2.9 h.", "PBEsol+U single point, 6 runs (36 atoms, 24 k-points, spin-polarised): 38 to 64 s each on 4 vCPUs (Intel Xeon), summing to 5.0 min.", "PBEsol+U single point, 2 runs (36 atoms, spin-polarised): 16 s (96 k-points) and 21 s (128 k-points) on 16 vCPUs (AMD EPYC).", "PBEsol+U search for the lowest filling of the orbitals (36 atoms, 8 k-points, spin-polarised, light settings): 39 s on 4 vCPUs (Intel Xeon).", "PBEsol+U relaxation (36 atoms, 54 k-points, spin-polarised, 5 steps): 24 s on 16 vCPUs (AMD EPYC).", "PBEsol+U single point with band energies, 3 runs (36 atoms, 96 k-points, spin-polarised): from 19 s (bands at 14 k-points) to 61 s (bands at 90 k-points) on 16 vCPUs (AMD EPYC), summing to 1.8 min.", "phono3py and FourPhonon, phonon Boltzmann transport with three-phonon scattering and randomly sampled four-phonon processes, after a fit of force constants to given forces (18 atoms, 405 three-phonon q-points): 2.5 min on 16 vCPUs (Intel Xeon).", "Together these used 48 vCPU-hours."]}}